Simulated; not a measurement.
{"formula": "BNH3F3", "space_group": "Pbca", "property": "electric field gradients and quadrupole couplings", "method": {"name": "r²SCAN+rVV10", "program": "dft", "known_error": "In our tests on 74 crystals, 83 quadrupole couplings of various elements lay typically 10% from the measured ones, and within 25% four times in five, though small ones can be far off."}, "notes": ["The gradients are for atoms at rest. Vzz is the tensor's principal value of largest size. A coupling is the size of eQVzz/h, for the isotope's tabulated quadrupole moment Q (Stone, IAEA, INDC(NDS)-0833, 2021). A site's number counts its element's sites in the structure's order.", "Our tests had no ²H, and no ¹⁴N in a molecule. Where water or a CH₃, NH₃ or NH₄ group turns, a measured coupling is an average, and can be far smaller.", "The remaining notes are on the crystal's structure and ground state.", "In a crystal of molecules, the gap in r²SCAN+rVV10 was typically 35 to 45% narrower than by G₀W₀ in our tests."], "structure": {"cell": {"a": 7.814, "b": 9.075, "c": 7.811}, "sites": [["B", "8c", 0.1019, 0.1723, 0.1636], ["N", "8c", 0.2349, 0.0913, 0.0462], ["H", "8c", 0.1443, 0.5912, 0.0966], ["H", "8c", 0.202, -0.0161, 0.0256], ["H", "8c", 0.2423, 0.1404, 0.9287], ["F", "8c", 0.0552, 0.6746, 0.4215], ["F", "8c", 0.086, 0.0945, 0.317], ["F", "8c", 0.1596, 0.185, 0.6951]], "relaxed_in": "r²SCAN+rVV10", "starting_structure": "a measured one from the Crystallography Open Database"}, "values": {"sites": {"B": {"Vzz_1e21_V_per_m2": -0.27, "asymmetry": 0.24, "Vzz_axis": "at 69° to its shortest bond (to F)", "isotope": "11B", "quadrupole_coupling_size_MHz": 0.268, "highest_NQR_line_MHz": 0.135}, "N": {"Vzz_1e21_V_per_m2": -2.64, "asymmetry": 0.03, "isotope": "14N", "quadrupole_coupling_size_MHz": 1.31, "highest_NQR_line_MHz": 0.989}, "H1": {"Vzz_1e21_V_per_m2": 3.14, "asymmetry": 0.01, "isotope": "2H", "quadrupole_coupling_size_MHz": 0.217, "highest_NQR_line_MHz": 0.163}, "H2": {"Vzz_1e21_V_per_m2": 3.23, "asymmetry": 0.01, "isotope": "2H", "quadrupole_coupling_size_MHz": 0.223, "highest_NQR_line_MHz": 0.168}, "H3": {"Vzz_1e21_V_per_m2": 3.19, "asymmetry": 0.01, "isotope": "2H", "quadrupole_coupling_size_MHz": 0.221, "highest_NQR_line_MHz": 0.166}, "F1": {"Vzz_1e21_V_per_m2": 14.4, "asymmetry": 0.06}, "F2": {"Vzz_1e21_V_per_m2": 14.2, "asymmetry": 0.1}, "F3": {"Vzz_1e21_V_per_m2": 14.4, "asymmetry": 0.06}}}, "ground_state": {"method": "r²SCAN+rVV10", "program": "dft", "energy_above_hull_meV_per_atom": 0, "magnetic_order": "none"}, "notes_on_the_results": {"notes": ["By Löwdin's projections, B's p orbital along the axis of Vzz holds 0.59 electrons, and the two across it 0.50 each on average. These counts move charge from anions to cations, so they compare only between sites with like neighbours, and to about 0.03 electron. In our tests an imbalance of under 0.2 electron followed the gradient poorly.", "The remaining notes are on the crystal's structure and ground state.", "Its volume ends 7% smaller than in the measured structure from which it began. The calculation leaves out thermal and zero-point expansion."]}, "run_times": {"this_property": ["r²SCAN+rVV10 single point with electric field gradients (64 atoms, 64 k-points): 20 s on 16 vCPUs (Intel Xeon).", "r²SCAN+rVV10 single point (64 atoms, 64 k-points): 41 s on 16 vCPUs (Intel Xeon).", "Together these used 16 vCPU-minutes."]}}